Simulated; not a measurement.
{"formula": "Cs2PuB2O7", "space_group": "C2/c", "property": "electric field gradients and quadrupole couplings", "method": {"name": "r²SCAN+U (U = 1 eV on Pu)", "program": "dft", "known_error": "In our tests on 74 crystals, none a known magnet or with a U, 83 quadrupole couplings lay typically 10% from the measured ones, but small ones can be far off, and in four salts with nearly degenerate d orbitals Fe's Mössbauer splittings were mostly 1.6 to 3 times too large."}, "notes": ["The gradients are for atoms at rest. Vzz is the tensor's principal value of largest size. A coupling is the size of eQVzz/h, for the isotope's tabulated quadrupole moment Q (Stone, IAEA, INDC(NDS)-0833, 2021). A site's number counts its element's sites in the structure's order.", "Spin–orbit coupling is left out, which can move the gradients at and beside Pu. In our tests it moved some heavy elements' by next to nothing, and Bi's in Bi₂Se₃ by over half.", "The gradients are those of the magnetic state, whose order, uneven filling of the orbitals or slight distortion can give a site a gradient or an asymmetry that the structure's symmetry forbids. Where it makes a site's atoms differ, the largest is given. An NQR line leaves out the hyperfine field of that order, which would split it.", "The remaining notes are on the crystal's structure and ground state.", "With spin–orbit coupling a gap in r²SCAN+U is usually too narrow, so it needn't be nearer the real one than the gap without.", "r²SCAN+U can choose the wrong magnetic order, or give one to a crystal that really has none."], "caution": "Some of these results are doubtful; see the notes after them.", "structure": {"cell": {"a": 13.19, "b": 5.325, "c": 13.329, "beta": 117.09}, "sites": [["Cs", "8f", 0.1004, 0.2166, 0.6506], ["Pu", "4c", 0.25, 0.25, 0], ["B", "8f", 0.0865, 0.2571, 0.3533], ["O", "4e", 0, 0.1692, 0.25], ["O", "8f", 0.119, 0.4993, 0.8667], ["O", "8f", 0.1317, 0.0787, 0.4353], ["O", "8f", 0.1888, 0.3153, 0.0931]], "relaxed_in": "r²SCAN+U (U = 1 eV on Pu)", "starting_structure": "a guess, made by putting other elements into another crystal's structure, and relaxing or resizing it with learned potentials"}, "values": {"sites": {"Cs": {"Vzz_1e21_V_per_m2": 8.73, "asymmetry": 0.97, "isotope": "133Cs", "quadrupole_coupling_size_MHz": 0.724, "highest_NQR_line_MHz": 0.139}, "Pu": {"Vzz_1e21_V_per_m2": null}, "B": {"Vzz_1e21_V_per_m2": 2.5, "asymmetry": 0.41, "Vzz_axis": "at 90° to its shortest bond (to O)", "isotope": "11B", "quadrupole_coupling_size_MHz": 2.45, "highest_NQR_line_MHz": 1.26}, "O1": {"Vzz_1e21_V_per_m2": 9.62, "asymmetry": 0.63, "isotope": "17O", "quadrupole_coupling_size_MHz": 5.95, "highest_NQR_line_MHz": 1.67}, "O2": {"Vzz_1e21_V_per_m2": 5.2, "asymmetry": 0.71, "isotope": "17O", "quadrupole_coupling_size_MHz": 3.22, "highest_NQR_line_MHz": 0.893}, "O3": {"Vzz_1e21_V_per_m2": 5.54, "asymmetry": 0.92, "isotope": "17O", "quadrupole_coupling_size_MHz": 3.43, "highest_NQR_line_MHz": 0.919}, "O4": {"Vzz_1e21_V_per_m2": 4.52, "asymmetry": 0.12, "isotope": "17O", "quadrupole_coupling_size_MHz": 2.8, "highest_NQR_line_MHz": 0.837}}}, "ground_state": {"method": "r²SCAN+U", "program": "dft", "energy_above_hull_meV_per_atom": 0, "magnetic_order": "ferromagnetic", "kind_of_order_is_decided_in_this_method": false}, "notes_on_the_results": {"notes": ["In 10²¹ V/m², Vzz comes out as +130 (asymmetry 0.12) at Pu. That isn't given as a value, since the f shell may be partly filled, and this calculation can't be relied on for which of its orbitals are filled.", "By Löwdin's projections, B's p orbital along the axis of Vzz holds 0.54 electrons, and the two across it 0.63 each on average. These counts move charge from anions to cations, so they compare only between sites with like neighbours, and to about 0.03 electron. In our tests an imbalance of under 0.2 electron followed the gradient poorly.", "Where the asymmetry is near 1, Vzz's sign and axis say little.", "The remaining notes are on the crystal's structure and ground state.", "The ground state's moments on plutonium are the spins alone, without the orbital moments that spin–orbit coupling brings. The real moments on plutonium, and their order, may be quite different, or they may vanish.", "The magnetic order is undecided, since the lowest states are too close to rank with confidence.", "The electrons with a U may settle in several states, and this is the lowest that a search found in this cell."]}, "run_times": {"this_property": ["r²SCAN+U single point with electric field gradients (24 atoms, 192 k-points, spin-polarised): 1.9 min on 16 vCPUs (Intel Xeon).", "r²SCAN+U single point (24 atoms, 192 k-points, spin-polarised): 1.9 min on 16 vCPUs (Intel Xeon).", "Together these used 61 vCPU-minutes."]}}